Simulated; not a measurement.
{"material": "amorphous SiO₂/largely crystalline HfO₂ with an oxide layer of 50% Pb and 50% Sr", "family": "dipole layers between amorphous silica and largely crystalline hafnia", "design": {"dopant": "Sr", "codopant": "Pb", "share": 50}, "added_cations_1e14_per_cm2": {"Pb": 3.63, "Sr": 3.63}, "method": "Learned potentials made this structure. NEP89 quenched the two films, and PET-MAD relaxed them, and then, with every mass set to 25 u, melted the middle of the stack at 5000 K, held it at 3200 K for 4.5 ps, cooled it to 1400 K in 9 ps and then to 100 K, and relaxed it. r²SCAN at 500 eV (PAW, Γ point, dipole correction) then relaxed it for up to 12 steps, towards 0.12 eV/Å. Atoms tagged 0 stayed where the potentials put them, and those tagged 2 moved as one body. The undoped stacks' and crystalline oxides' values were calculated beforehand in the DFT code, with the same PAW files. A threshold shift is the vacuum step of a blank, which is the same stack with a layer of HfO₂, less this stack's.", "check_against_measurements": "This method missed its check: for six elements, differences between mean shifts were 0.32 V off, where 0.25 was allowed and predicting no change gives 0.44. That supports a large change's direction, and not its size. The other quantities are unchecked. No measured shift was compared for Pb. Measured with Sr alone, in other stacks: the most negative of five caps of unknown dose (Kirsch et al., Applied Physics Letters, 2008), whose shifts were 0.25 to 0.6 V in size (Sivasubramani et al., VLSI Symposium 2007).", "limits": "There is no silicon channel, gate metal or fixed charge, and the layer was put at the interface by hand. The potentials have no explicit long-range electrostatics. PET-MAD's energies favour large dipoles more than r²SCAN's do, so it probably exaggerates differences between layers. The slab's free faces can set its gap. The melt's height is fixed by an assumed volume for each oxide, which the added thickness mostly repeats.", "note": "This is one small glass. Its step scatters from glass to glass by 0.6 to 1.2 V, depending on the layer, so only the mean of many is a prediction. A state's shares are as the DFT code divides it among the atoms, and another division would give other shares.", "zero_of_the_shifts": "The blank only adds HfO₂ to HfO₂, which should shift nothing, yet its vacuum step lies 0.26 ± 0.05 V from that of the stack with no layer, for an unknown cause. So the zero of these shifts is unsure by about that much, and those from the blank were mostly more negative than the measured ones.", "threshold_shift_of_all_cells_V": {"mean": -1.064, "standard_error": 0.081, "cells": 126, "mean_from_the_stack_with_no_layer": -0.791}, "r2SCAN": {"vacuum_step_hafnia_less_silica_eV": 0.517, "slab_gap_eV": 3.239, "highest_filled_state_shares": {"O": 0.76, "Si": 0.01, "Hf": 0.03, "Pb": 0.19, "Sr": 0.01}, "lowest_empty_state_shares": {"O": 0.51, "Si": 0.14, "Hf": 0.0, "Pb": 0.35, "Sr": 0.0}, "threshold_shift_V": -1.807, "largest_force_left_eV_per_angstrom": 0.065, "dopants": {"Pb": {"effective_coordination_number": 3.42, "oxygen_bond_angstrom": 2.361, "share_of_its_oxygens_on_Si": 0.67, "share_of_its_oxygens_on_Hf": 0.33}, "Sr": {"effective_coordination_number": 5.47, "oxygen_bond_angstrom": 2.588, "share_of_its_oxygens_on_Si": 0.57, "share_of_its_oxygens_on_Hf": 0.52}}, "Si_O_Si_bridges": 41, "oxygens_on_one_Si": 14, "O_O_bonds": 0}, "structure_from_the_learned_potentials": {"cell_angstrom": [10.5, 10.5, 30.0], "elements": "O Si O Si O O O Si Si Si Si O O O O O O O Si O O O O O O O O Si Si O O O Si Si Si Si O O O O O Si O Si Si O O Si O O O Si Si Si O O Si O O O O O O O O O O Si Si O O Si O O O Hf Hf O O O O Hf Hf O O Hf O O O Hf Hf O Hf O O O O O O Hf Hf Hf O Hf Hf O O O O O O O O O Hf Hf Hf O O O O Hf Hf O O O Hf O O Hf O Hf Hf O Hf O O O O Hf O O O O O O O O Pb O O O Pb Pb Pb O Sr Sr Sr Sr", "tags": "0001110010001000011100110010001011000011000011100001111111001111101111101221112211222212211111211122221112111111111222212222221111212121221222221111111111111111", "positions_angstrom": [[5.39, 8.342, 6.125], [2.246, 3.444, 6.209], [2.34, 6.485, 8.193], [5.297, 9.55, 14.616], [6.469, 3.01, 10.355], [7.402, 9.949, 11.082], [1.194, 2.421, 5.491], [0.856, 8.887, 6.707], [7.439, 4.438, 10.336], [4.861, 2.137, 6.823], [2.404, 6.354, 6.564], [0.125, 1.775, 7.816], [9.884, 9.599, 10.593], [1.341, 10.381, 6.27], [5.27, 7.155, 8.441], [6.27, 3.005, 6.835], [5.158, 4.375, 8.684], [3.77, 3.257, 10.697], [2.714, 2.14, 11.319], [6.344, 7.575, 12.468], [3.773, 2.955, 5.916], [7.704, 4.504, 8.719], [9.31, 2.35, 13.83], [3.973, 6.182, 11.843], [3.962, 6.274, 6.195], [1.108, 8.76, 8.305], [2.35, 7.773, 10.567], [6.443, 4.4, 7.688], [5.823, 9.786, 6.739], [7.312, 9.922, 6.15], [0.426, 2.864, 15.873], [1.628, 7.661, 5.969], [5.575, 6.118, 12.262], [4.82, 4.527, 14.841], [0.986, 2.712, 8.796], [5.941, 8.342, 9.296], [6.418, 5.698, 6.696], [5.719, 9.681, 8.367], [5.758, 10.007, 13.099], [1.793, 2.492, 12.548], [4.353, 1.982, 8.375], [0.433, 1.247, 6.313], [5.031, 0.62, 6.265], [8.786, 10.09, 6.703], [2.33, 8.558, 14.221], [5.141, 8.759, 10.642], [4.89, 0.369, 15.448], [1.553, 7.498, 9.207], [9.752, 8.802, 6.44], [9.444, 0.815, 5.851], [1.853, 4.984, 5.874], [2.419, 6.64, 11.783], [10.468, 5.225, 10.385], [6.232, 9.118, 11.872], [9.134, 0.824, 15.993], [1.256, 5.444, 11.495], [9.428, 2.353, 15.4], [3.923, 3.292, 14.336], [0.121, 3.906, 9.444], [8.699, 10.322, 8.318], [7.562, 8.17, 9.404], [6.407, 5.48, 11.015], [3.736, 5.628, 15.338], [0.172, 6.629, 9.575], [1.665, 1.831, 9.984], [2.088, 3.343, 7.808], [8.938, 4.887, 10.96], [8.515, 9.527, 9.829], [4.959, 3.086, 9.631], [3.54, 0.752, 11.352], [5.717, 5.246, 13.597], [5.295, 6.881, 6.839], [9.405, 8.461, 16.766], [7.706, 0.518, 24.504], [7.377, 9.268, 22.691], [5.128, 5.744, 20.399], [5.267, 9.321, 20.272], [8.602, 10.195, 18.678], [10.146, 0.522, 24.454], [4.849, 9.274, 22.495], [8.551, 3.338, 16.477], [2.191, 5.279, 19.602], [1.015, 4.017, 22.98], [2.455, 4.016, 24.506], [4.896, 7.522, 24.453], [8.851, 5.768, 24.08], [0.662, 8.796, 18.498], [7.705, 4.017, 24.509], [2.128, 2.267, 22.692], [1.814, 1.734, 19.03], [7.026, 4.427, 17.635], [3.432, 6.68, 20.258], [7.993, 8.187, 18.342], [6.098, 0.63, 20.803], [2.456, 0.516, 24.506], [1.657, 0.548, 17.515], [6.436, 2.649, 18.626], [3.765, 1.493, 19.228], [7.378, 2.269, 22.693], [3.6, 5.767, 24.081], [3.601, 9.266, 24.08], [6.265, 4.019, 22.981], [3.776, 4.079, 20.176], [9.703, 5.751, 20.407], [1.583, 9.033, 20.201], [2.128, 9.268, 22.692], [2.464, 6.421, 17.843], [3.428, 9.304, 19.73], [5.931, 4.2, 15.985], [0.801, 4.32, 20.824], [8.754, 4.346, 19.093], [6.301, 4.064, 20.928], [0.259, 5.824, 18.719], [6.194, 9.079, 18.524], [5.125, 2.483, 20.196], [1.014, 0.518, 22.981], [8.851, 2.268, 24.082], [10.146, 4.023, 24.45], [10.1, 2.275, 22.496], [6.028, 7.555, 20.873], [7.706, 7.517, 24.506], [1.015, 7.518, 22.978], [8.851, 9.267, 24.081], [2.455, 7.516, 24.504], [10.099, 9.277, 22.494], [10.099, 5.776, 22.495], [0.768, 7.173, 17.104], [8.594, 7.294, 19.937], [1.132, 0.468, 20.636], [10.177, 10.484, 17.5], [2.128, 5.766, 22.692], [10.336, 3.983, 17.589], [6.265, 7.518, 22.98], [1.728, 8.085, 15.639], [6.264, 0.517, 22.98], [1.758, 3.636, 18.287], [7.378, 5.767, 22.694], [10.146, 7.523, 24.451], [0.845, 7.281, 20.878], [3.6, 2.267, 24.082], [4.85, 2.273, 22.498], [4.895, 4.022, 24.453], [4.896, 0.519, 24.452], [4.849, 5.776, 22.496], [1.985, 7.286, 13.182], [5.586, 5.54, 18.478], [10.214, 1.932, 18.49], [3.972, 8.596, 14.388], [3.302, 10.326, 9.458], [0.11, 5.523, 16.176], [1.708, 9.943, 13.733], [6.509, 8.84, 15.42], [8.142, 7.266, 15.147], [4.374, 7.065, 16.929], [2.863, 1.339, 15.085], [7.661, 6.46, 17.178], [6.698, 0.71, 17.045], [10.443, 0.651, 12.493], [8.616, 1.898, 20.263], [1.596, 4.449, 14.328]]}, "structure_after_r2SCAN": {"cell_angstrom": [10.5, 10.5, 30.0], "elements": "O Si O Si O O O Si Si Si Si O O O O O O O Si O O O O O O O O Si Si O O O Si Si Si Si O O O O O Si O Si Si O O Si O O O Si Si Si O O Si O O O O O O O O O O Si Si O O Si O O O Hf Hf O O O O Hf Hf O O Hf O O O Hf Hf O Hf O O O O O O Hf Hf Hf O Hf Hf O O O O O O O O O Hf Hf Hf O O O O Hf Hf O O O Hf O O Hf O Hf Hf O Hf O O O O Hf O O O O O O O O Pb O O O Pb Pb Pb O Sr Sr Sr Sr", "tags": "0001110010001000011100110010001011000011000011100001111111001111101111101221112211222212211111211122221112111111111222212222221111212121221222221111111111111111", "positions_angstrom": [[5.39, 8.342, 6.125], [2.246, 3.444, 6.209], [2.34, 6.485, 8.193], [5.266, 9.442, 14.547], [6.467, 3.013, 10.354], [7.425, 9.923, 11.06], [1.194, 2.421, 5.491], [0.856, 8.887, 6.707], [7.439, 4.436, 10.333], [4.861, 2.137, 6.823], [2.404, 6.354, 6.564], [0.125, 1.775, 7.816], [9.904, 9.504, 10.55], [1.341, 10.381, 6.27], [5.27, 7.155, 8.441], [6.27, 3.005, 6.835], [5.158, 4.375, 8.684], [3.754, 3.251, 10.685], [2.69, 2.143, 11.316], [6.349, 7.563, 12.421], [3.773, 2.955, 5.916], [7.704, 4.504, 8.719], [9.142, 2.281, 13.618], [3.982, 6.179, 11.803], [3.962, 6.274, 6.195], [1.108, 8.76, 8.305], [2.365, 7.769, 10.549], [6.443, 4.4, 7.688], [5.823, 9.786, 6.739], [7.312, 9.922, 6.15], [0.322, 2.772, 15.638], [1.628, 7.661, 5.969], [5.581, 6.108, 12.219], [4.796, 4.384, 14.664], [0.986, 2.712, 8.796], [5.941, 8.342, 9.296], [6.418, 5.698, 6.696], [5.719, 9.681, 8.367], [5.762, 10.01, 13.069], [1.683, 2.478, 12.475], [4.353, 1.982, 8.375], [0.433, 1.247, 6.313], [5.031, 0.62, 6.265], [8.786, 10.09, 6.703], [2.328, 8.505, 14.153], [5.145, 8.776, 10.632], [4.779, 0.202, 15.415], [1.553, 7.498, 9.207], [9.752, 8.802, 6.44], [9.444, 0.815, 5.851], [1.853, 4.984, 5.874], [2.429, 6.617, 11.749], [10.468, 5.225, 10.378], [6.245, 9.114, 11.861], [9.096, 0.694, 15.728], [1.281, 5.418, 11.443], [9.32, 2.255, 15.183], [3.917, 3.182, 14.065], [0.121, 3.906, 9.444], [8.699, 10.322, 8.318], [7.561, 8.155, 9.366], [6.404, 5.508, 10.947], [3.712, 5.482, 15.167], [0.17, 6.625, 9.559], [1.688, 1.81, 9.943], [2.088, 3.343, 7.808], [8.936, 4.884, 10.948], [8.522, 9.49, 9.812], [4.955, 3.088, 9.637], [3.526, 0.76, 11.37], [5.753, 5.19, 13.509], [5.295, 6.881, 6.839], [9.339, 8.312, 16.538], [7.56, 0.369, 24.281], [7.232, 9.119, 22.468], [4.999, 5.607, 20.193], [5.141, 9.166, 20.069], [8.492, 10.065, 18.412], [10.0, 0.374, 24.23], [4.703, 9.125, 22.272], [8.452, 3.201, 16.28], [2.072, 5.146, 19.408], [0.869, 3.869, 22.757], [2.309, 3.868, 24.283], [4.75, 7.374, 24.23], [8.705, 5.619, 23.857], [0.578, 8.692, 18.302], [7.56, 3.869, 24.285], [1.982, 2.119, 22.469], [1.701, 1.614, 18.818], [6.923, 4.28, 17.469], [3.322, 6.575, 20.003], [7.872, 8.07, 18.093], [5.95, 0.482, 20.575], [2.31, 0.368, 24.283], [1.567, 0.455, 17.268], [6.35, 2.513, 18.453], [3.656, 1.414, 18.94], [7.232, 2.12, 22.47], [3.454, 5.618, 23.858], [3.455, 9.117, 23.857], [6.119, 3.87, 22.758], [3.638, 3.949, 19.99], [9.587, 5.644, 20.195], [1.483, 8.896, 20.018], [1.982, 9.119, 22.468], [2.366, 6.232, 17.62], [3.308, 9.219, 19.518], [5.857, 3.97, 15.814], [0.651, 4.166, 20.591], [8.648, 4.223, 18.857], [6.171, 3.923, 20.702], [0.147, 5.699, 18.497], [6.077, 8.928, 18.327], [4.99, 2.338, 19.999], [0.868, 0.369, 22.757], [8.706, 2.12, 23.858], [10.0, 3.874, 24.227], [9.954, 2.126, 22.273], [5.904, 7.398, 20.656], [7.56, 7.369, 24.282], [0.869, 7.369, 22.755], [8.705, 9.119, 23.857], [2.309, 7.368, 24.281], [9.953, 9.128, 22.271], [9.953, 5.628, 22.272], [0.68, 7.053, 16.939], [8.466, 7.164, 19.672], [1.021, 0.333, 20.404], [10.099, 10.356, 17.267], [1.982, 5.618, 22.468], [10.231, 3.871, 17.376], [6.119, 7.369, 22.757], [1.746, 8.03, 15.567], [6.118, 0.368, 22.756], [1.638, 3.512, 18.063], [7.232, 5.618, 22.471], [10.0, 7.374, 24.228], [0.714, 7.118, 20.641], [3.454, 2.118, 23.859], [4.704, 2.125, 22.274], [4.75, 3.873, 24.23], [4.75, 0.371, 24.229], [4.703, 5.628, 22.273], [1.925, 7.251, 13.121], [5.468, 5.388, 18.267], [10.107, 1.792, 18.255], [3.974, 8.48, 14.203], [3.292, 10.318, 9.501], [-0.007, 5.444, 15.953], [1.729, 9.908, 13.677], [6.495, 8.72, 15.301], [8.118, 7.075, 14.957], [4.284, 6.94, 16.789], [2.807, 1.262, 15.041], [7.548, 6.316, 16.953], [6.626, 0.611, 16.911], [10.401, 0.587, 12.479], [8.506, 1.79, 20.055], [1.592, 4.387, 14.238]]}, "run_times": ["melt and quench of 2 cells with the learned potential PET-MAD, 64 runs (160 atoms): 3,573 to 6,079 s each on 4 vCPUs (AMD EPYC, Intel Xeon).", "r²SCAN relaxation, 128 runs (160 atoms): 104 to 586 s each on 16 vCPUs (AMD EPYC, Intel Xeon).", "HSE06 single point, 4 runs (160 atoms): 405 to 635 s each on 16 vCPUs (AMD EPYC)."]}